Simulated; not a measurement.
{"formula": "B4C", "space_group": "Cm", "property": "a dopant's or impurity's charge states, levels and formation energy", "of": {"defect": "S on C's site", "site": ["C", "2a", 0.1965, 0, 0.9944]}, "series": ["Guests on C's site in B4C (Cm)", "S on C's site in different crystals"], "results": {"r²SCAN": {"method": {"name": "r²SCAN supercell at one k-point, searched from several starting structures in PBEsol, corrected for its size, and set against HSE06's band edges, with the energies of the states that are stable or nearly so from a larger supercell of 315 atoms", "program": "VASP 6.6.1 for the supercells and the alignment of the band edges, and our DFT code for the host's permittivities, gap in HSE06 and competing phases, with our own scripts for the search, the relaxations and the size correction", "known_error": "As it's run here, against 16 measured levels of s and p elements on a site (12 in Si or Ge), this method was 0.09 eV off on average, or 7% of the gap (34% at worst), where guessing mid-gap is 31% off. That passed our mark. It gave no value for 2 more. The tests of the method as it's run here weren't blind: the calculation, and our rules for which values count, were refined after results on those cases had been seen, though nothing was fitted to them. Formation energies were checked only for 8 interstitial 3d metals in Si, and were 0.43 eV (16%) from measured ones on average, and mostly too low.", "formation_energies": "They are VASP's, all lowered by 0.07 eV, which is our DFT code's difference from it on single points at a charge of 0, each with its own elements. That is because VASP's PAW files here are lighter."}, "values": {"host_band_gap_in_HSE06_eV": 3.8, "stable_charges": [2, 0, -1, -2], "transition_levels": [{"charges": "+2/0", "above_valence_band_eV": 1.88, "below_conduction_band_eV": 1.92}, {"charges": "0/-1", "above_valence_band_eV": 3.05, "below_conduction_band_eV": 0.75}, {"charges": "-1/-2", "above_valence_band_eV": 3.33, "below_conduction_band_eV": 0.46}], "formation_energy_with_fermi_level_at_valence_band_top_eV": {"+2": 1.56, "+1": 3.72, "0": 5.31, "-1": 8.36, "-2": 11.69}, "formation_energy_with_fermi_level_in_mid_gap_eV": 5.31, "growth_for_these_energies": {"favours_the_defect": "most", "chemical_potentials_from_elements_at_0_K_eV": {"S": -1.24, "C": 0.0}, "in_equilibrium_with": ["elemental C", "solid B₆S from our own calculations"]}, "unpaired_electrons": {"+2": 0, "0": 0, "-1": 1, "-2": 0}, "capture_of_a_carrier": {"charge_before": 1, "captures": "hole", "zero_phonon_line_eV": 2.16, "relaxation_energy_eV": 0.37, "mean_phonon_energy_meV": 75, "huang_rhys_factor": 5.0, "classical_barrier_to_nonradiative_capture_eV": 2.14, "emission_peak_if_radiative_eV": 1.79, "emission_width_at_300_K_eV": 0.42}}, "bader_charges": {"method": "Bader's partition of r²SCAN's density in our DFT code, on VASP's structures and spins, in units of e. They are usually much smaller than formal charges.", "by_the_cell's_charge": {"+2": {"guest": -1.33, "atom_that_it_replaces": -2.07, "nearest_neighbours": [{"element": "B", "count": 6, "mean_charge": 0.34, "in_the_perfect_crystal": 0.59}]}, "0": {"guest": -1.47, "atom_that_it_replaces": -2.07, "nearest_neighbours": [{"element": "B", "count": 5, "mean_charge": 0.65, "in_the_perfect_crystal": 0.91}]}, "−1": {"guest": -1.44, "atom_that_it_replaces": -2.07, "nearest_neighbours": [{"element": "B", "count": 5, "mean_charge": 0.63, "in_the_perfect_crystal": 0.91}]}, "−2": {"guest": -1.54, "atom_that_it_replaces": -2.07, "nearest_neighbours": [{"element": "B", "count": 4, "mean_charge": 0.68, "in_the_perfect_crystal": 0.93}]}}}, "second_code": {"method": "Our DFT code repeated the stable states in r²SCAN as single points on VASP's structures and spins, with its own PAW files and its own energies of the elements. It then searched each for a lower electronic state, with the spin free and the atoms held. The structures, the band edges, any change in a larger supercell and any hydrogen-like estimate are taken from the first calculation, so those aren't checked.", "levels_above_valence_band": {"(+2/0)": {"VASP_eV": 1.88, "dft_eV": 1.87, "difference_as_percent_of_the_gap": -0.2}, "(0/−1)": {"VASP_eV": 3.05, "dft_eV": 3.03, "difference_as_percent_of_the_gap": -0.5}, "(−1/−2)": {"VASP_eV": 3.33, "dft_eV": 3.29, "difference_as_percent_of_the_gap": -1.3}}, "formation_energy_from_the_elements_in_mid_gap": {"VASP_eV": 4.14, "dft_eV": 4.07, "difference_as_percent": -1.6}, "search_by_charge": {"+2": "It found no state more than 0.05 eV lower.", "0": "It found no state more than 0.05 eV lower.", "−1": "It found no state more than 0.05 eV lower.", "−2": "It found no state more than 0.05 eV lower."}}, "g0w0": {"method": "Our DFT code ran G₀W₀ from r²SCAN, without spin–orbit coupling, on the host's own cell, with a k-mesh of 4×4×4, and on the defect's closed shells, with the supercell's 120 sites and one k-point. A closed shell's quasiparticle gives the level with the atoms held, and our own code corrects that for the cell's size, taking its charge as a point. VASP's energy of the relaxation that follows is added where an electron leaves, and subtracted where one arrives. A level that takes several electrons at once is the mean of its steps. These levels weren't converged in the cell's size or checked against measurements, and a d or f level can depend strongly on the functional from which G₀W₀ starts.", "host's_gap_eV": 4.06, "levels": {"(+2/0)": {"r²SCAN's_level_as_percent_of_HSE06's_gap": 49, "G₀W₀'s_level_above_its_valence_band_eV": 1.86, "as_percent_of_its_gap": 46, "steps": [{"from_charge": 2, "to_charge": 1, "G₀W₀'s_level_with_the_atoms_held_eV": 2.53, "r²SCAN's_relaxation_energy_eV": 0.35, "change_in_a_larger_supercell_eV": 0.03}, {"from_charge": 0, "to_charge": 1, "G₀W₀'s_level_with_the_atoms_held_eV": 0.69, "r²SCAN's_relaxation_energy_eV": 0.85, "change_in_a_larger_supercell_eV": -0.03}]}, "(0/−1)": {"r²SCAN's_level_as_percent_of_HSE06's_gap": 80, "G₀W₀'s_level_above_its_valence_band_eV": 3.12, "as_percent_of_its_gap": 77, "steps": [{"from_charge": 0, "to_charge": -1, "G₀W₀'s_level_with_the_atoms_held_eV": 3.4, "r²SCAN's_relaxation_energy_eV": 0.3, "change_in_a_larger_supercell_eV": 0.03}]}, "(−1/−2)": {"r²SCAN's_level_as_percent_of_HSE06's_gap": 88, "G₀W₀'s_level_above_its_valence_band_eV": 3.38, "as_percent_of_its_gap": 83, "steps": [{"from_charge": -2, "to_charge": -1, "G₀W₀'s_level_with_the_atoms_held_eV": 2.84, "r²SCAN's_relaxation_energy_eV": 0.5, "change_in_a_larger_supercell_eV": 0.04}]}}}}, "HSE06": {"method": {"name": "HSE06 supercell at one k-point, with the atoms relaxed from where r²SCAN left them after a search in PBEsol, and corrected for its size, with r²SCAN's changes of energy in a larger supercell of 315 atoms", "program": "Our DFT code, after the semilocal runs in VASP 6.6.1, with our own scripts for the search, the relaxations and the size correction", "known_error": "As it's run here, against 18 measured levels of s and p elements on a site (13 in Si or Ge), this method was 0.08 eV off on average, or 9% of the gap (36% at worst), and mostly too high, where guessing mid-gap is 32% off. That passed our mark. The tests of the method as it's run here weren't blind: the calculation, and our rules for which values count, were refined after results on those cases had been seen, though nothing was fitted to them."}, "values": {"host_band_gap_eV": 3.81, "stable_charges": [2, 0, -1, -2], "transition_levels": [{"charges": "+2/0", "above_valence_band_eV": 1.79, "below_conduction_band_eV": 2.02}, {"charges": "0/-1", "above_valence_band_eV": 3.03, "below_conduction_band_eV": 0.78}, {"charges": "-1/-2", "above_valence_band_eV": 3.2, "below_conduction_band_eV": 0.61}]}}, "DD-RSH-CAM": {"method": {"name": "DD-RSH-CAM supercell at one k-point, with the atoms relaxed from where r²SCAN left them after a search in PBEsol, and corrected for its size, with r²SCAN's changes of energy in a larger supercell of 315 atoms", "program": "Our DFT code, after the semilocal runs in VASP 6.6.1, with our own scripts for the search, the relaxations and the size correction", "known_error": "As it's run here, against 16 measured levels of s and p elements on a site (13 in Si or Ge), this method was 0.10 eV off on average, or 10% of the gap (42% at worst), and mostly too high, where guessing mid-gap is 31% off. That passed our mark. It gave no value for 2 more. The tests of the method as it's run here weren't blind: the calculation, and our rules for which values count, were refined after results on those cases had been seen, though nothing was fitted to them."}, "values": {"host_band_gap_eV": 4.02, "stable_charges": [2, 0, -1, -2], "transition_levels": [{"charges": "+2/0", "above_valence_band_eV": 1.89, "below_conduction_band_eV": 2.12}, {"charges": "0/-1", "above_valence_band_eV": 3.12, "below_conduction_band_eV": 0.89}, {"charges": "-1/-2", "above_valence_band_eV": 3.32, "below_conduction_band_eV": 0.7}]}}}, "formation_energy_from_the_elements_in_mid_gap": {"about": "The guest comes from its element at 0 K, and any atom that it replaces returns to its own, so no compound limits their chemical potentials. The Fermi level is in the middle of HSE06's gap, and each method has its own lowest charge there. The elements have r²SCAN's structures and magnetic orders in each method, but for weak moments and moves worth under 0.05 eV, and any change that r²SCAN found in a larger supercell is added in each. Unless it's noted otherwise, the r²SCAN and rev-vdW-DF2 values are VASP's, shifted by our DFT code's difference from it on single points in r²SCAN. The HSE06 value comes from the same code and supercells as its levels, with no dispersion forces. The rev-vdW-DF2 value comes from single points in VASP on r²SCAN's structures and spins, at each charge within 0.5 eV of the lowest in r²SCAN. HSE06's and rev-vdW-DF2's formation energies haven't been checked against measurements.", "r²SCAN": {"program": "VASP, shifted towards our DFT code", "charge": 0, "energy_eV": 4.07}, "HSE06": {"program": "our DFT code", "charge": 0, "energy_eV": 4.04, "by_charge_with_fermi_level_at_valence_band_top_eV": {"+2": 0.46, "0": 4.04, "−1": 7.07, "−2": 10.27}}, "rev-vdW-DF2": {"program": "VASP, shifted towards our DFT code", "charge": 0, "energy_eV": 3.8}, "agreement": {"on_the_sign": "they agree", "spread_eV": 0.27, "spread_as_percent_of_the_mean_size": 7}}, "explaining_quantities": {"about": "These are for the first supercell, and the charges that came out stable, except those whose energy is only an estimate. Each functional relaxes from the last one's structure, and stops once it's predicted to gain under 8 meV more (16 in r²SCAN, after its first step), so distances may be a few hundredths of an Å off its own minimum, or still the last one's. One k-point can split bonds that should be equal, by as much as 6% for a soft centre in a narrow gap, and so a splitting of that size doesn't show a real distortion. A guest's move off its site may be false too. Orbitals are Kohn–Sham ones at the supercell's one k-point, which misses the band edges, and count from that functional's own valence-band top with no correction for the cell's charge, so they aren't transition levels. The nearest atoms needn't all be bonded.", "host_band_edges_on_r²SCAN's_structure_with_the_mean_potentials_aligned": {"r²SCAN": {"valence_band_top_eV": 0.0, "conduction_band_bottom_eV": 3.24}, "HSE06": {"valence_band_top_eV": -0.43, "conduction_band_bottom_eV": 3.37}}, "host_static_permittivity_in_r²SCAN_principal_values": [7.3, 8.0, 8.2], "r²SCAN": {"moments_and_shares": "within VASP's atomic spheres", "nearest_atoms_of_the_replaced_atom_Å": {"B": [1.66, 1.73, 1.76, 1.76, 1.76, 1.77]}, "by_charge": {"+2": {"no_atom_moved_in_this_functional": true, "nearest_atoms_Å": {"B": [1.83, 1.95, 1.95, 1.97, 2.0, 2.0]}, "guest_off_its_site_Å": 0.1, "largest_move_of_a_host_atom_Å": 0.26, "the_cell's_moment_μB": 0, "highest_filled_orbital": {"eV": -0.48, "percent_on_the_guest": 0}, "lowest_empty_orbital": {"eV": 2.61, "percent_on_the_guest": 16}}, "0": {"nearest_atoms_Å": {"B": [1.79, 1.86, 1.94, 2.04, 2.39]}, "guest_off_its_site_Å": 0.63, "largest_move_of_a_host_atom_Å": 0.51, "the_cell's_moment_μB": 0, "highest_filled_orbital": {"eV": 0.68, "percent_on_the_guest": 7}, "lowest_empty_orbital": {"eV": 2.59, "percent_on_the_guest": 10}}, "-1": {"nearest_atoms_Å": {"B": [1.77, 1.82, 1.85, 2.0, 2.09, 2.46]}, "guest_off_its_site_Å": 0.75, "largest_move_of_a_host_atom_Å": 0.49, "the_cell's_moment_μB": 1, "moment_on_the_guest_μB": 0.09, "highest_filled_orbital": {"eV": 2.11, "percent_on_the_guest": 12}, "lowest_empty_orbital": {"eV": 2.56, "percent_on_the_guest": 11}}, "-2": {"nearest_atoms_Å": {"B": [1.77, 1.8, 1.81, 1.88, 2.46, 2.47]}, "guest_off_its_site_Å": 0.85, "largest_move_of_a_host_atom_Å": 0.46, "the_cell's_moment_μB": 0, "highest_filled_orbital": {"eV": 1.79, "percent_on_the_guest": 11}, "lowest_empty_orbital": {"eV": 3.39, "percent_on_the_guest": 0}}}}, "HSE06": {"moments_and_shares": "Hirshfeld's and Voronoi's, in our DFT code", "nearest_atoms_of_the_replaced_atom_Å": {"B": [1.66, 1.73, 1.76, 1.76, 1.76, 1.76]}, "by_charge": {"+2": {"nearest_atoms_Å": {"B": [1.84, 1.94, 1.95, 1.96, 1.99, 1.99]}, "guest_off_its_site_Å": 0.09, "largest_move_of_a_host_atom_Å": 0.26, "the_cell's_moment_μB": 0, "highest_filled_orbital": {"eV": -0.54, "percent_on_the_guest": 0}, "lowest_empty_orbital": {"eV": 3.27, "percent_on_the_guest": 16}}, "0": {"nearest_atoms_Å": {"B": [1.79, 1.86, 1.89, 1.94, 2.05, 2.4]}, "guest_off_its_site_Å": 0.63, "largest_move_of_a_host_atom_Å": 0.51, "the_cell's_moment_μB": 0, "highest_filled_orbital": {"eV": 0.66, "percent_on_the_guest": 9}, "lowest_empty_orbital": {"eV": 3.2, "percent_on_the_guest": 11}}, "-1": {"nearest_atoms_Å": {"B": [1.78, 1.82, 1.86, 2.0, 2.09, 2.46]}, "guest_off_its_site_Å": 0.75, "largest_move_of_a_host_atom_Å": 0.48, "the_cell's_moment_μB": 1, "moment_on_the_guest_μB": 0.15, "highest_filled_orbital": {"eV": 2.3, "percent_on_the_guest": 12}, "lowest_empty_orbital": {"eV": 3.13, "percent_on_the_guest": 11}}, "-2": {"nearest_atoms_Å": {"B": [1.78, 1.8, 1.82, 1.88, 2.45, 2.47]}, "guest_off_its_site_Å": 0.86, "largest_move_of_a_host_atom_Å": 0.46, "the_cell's_moment_μB": 0, "highest_filled_orbital": {"eV": 1.92, "percent_on_the_guest": 9}, "lowest_empty_orbital": {"eV": 3.96, "percent_on_the_guest": 1}}}}, "DD-RSH-CAM": {"moments_and_shares": "Hirshfeld's and Voronoi's, in our DFT code", "nearest_atoms_of_the_replaced_atom_Å": {"B": [1.66, 1.73, 1.76, 1.76, 1.76, 1.76]}, "by_charge": {"+2": {"nearest_atoms_Å": {"B": [1.84, 1.94, 1.95, 1.96, 1.99, 1.99]}, "guest_off_its_site_Å": 0.09, "largest_move_of_a_host_atom_Å": 0.26, "the_cell's_moment_μB": 0, "highest_filled_orbital": {"eV": -0.55, "percent_on_the_guest": 0}, "lowest_empty_orbital": {"eV": 3.5, "percent_on_the_guest": 16}}, "0": {"nearest_atoms_Å": {"B": [1.79, 1.86, 1.89, 1.94, 2.05, 2.4]}, "guest_off_its_site_Å": 0.63, "largest_move_of_a_host_atom_Å": 0.51, "the_cell's_moment_μB": 0, "highest_filled_orbital": {"eV": 0.64, "percent_on_the_guest": 9}, "lowest_empty_orbital": {"eV": 3.41, "percent_on_the_guest": 10}}, "-1": {"nearest_atoms_Å": {"B": [1.78, 1.82, 1.85, 2.0, 2.09, 2.45]}, "guest_off_its_site_Å": 0.75, "largest_move_of_a_host_atom_Å": 0.49, "the_cell's_moment_μB": 1, "moment_on_the_guest_μB": 0.14, "highest_filled_orbital": {"eV": 2.27, "percent_on_the_guest": 12}, "lowest_empty_orbital": {"eV": 3.34, "percent_on_the_guest": 10}}, "-2": {"nearest_atoms_Å": {"B": [1.78, 1.8, 1.82, 1.88, 2.45, 2.47]}, "guest_off_its_site_Å": 0.85, "largest_move_of_a_host_atom_Å": 0.45, "the_cell's_moment_μB": 0, "highest_filled_orbital": {"eV": 1.91, "percent_on_the_guest": 9}, "lowest_empty_orbital": {"eV": 4.17, "percent_on_the_guest": 1}}}}}, "structure": {"host": {"relaxed_in": "r²SCAN", "relaxed_by": "our DFT code", "cell": {"a": 8.752, "b": 5.594, "c": 5.045, "beta": 118.81}, "sites": [["B", "2a", 0, 0, 0], ["B", "2a", 0.1853, 0, 0.6569], ["B", "2a", 0.3835, 0, 0.6313], ["B", "2a", 0.694, 0, 0.8085], ["B", "4b", 0.0249, 0.1624, 0.324], ["B", "4b", 0.1327, 0.2567, 0.1186], ["B", "4b", 0.251, 0.2543, 0.5142], ["B", "4b", 0.3567, 0.1609, 0.3041], ["C", "2a", 0.1965, 0, 0.9944], ["C", "2a", 0.5729, 0, 0.9234], ["C", "2a", 0.8176, 0, 0.701]], "starting_structure": "a calculated one from the Alexandria database"}, "defect_in_r²SCAN": {"supercell_vectors_Å": [[-4.862, 0.0, 8.841], [-8.752, -5.594, 0.0], [8.752, -5.594, 0.0]], "the_16_nearest_atoms_from_the_guest_by_charge_Å": {"+2": [["B", 0.76, 0.0, -1.67], ["B", 0.6, 0.98, 1.57], ["B", 0.59, -0.99, 1.57], ["B", -1.97, 0.0, 0.12], ["B", -1.05, -1.56, 0.67], ["B", -1.05, 1.56, 0.67], ["B", 0.0, 0.0, 2.92], ["B", -0.89, -1.44, 2.4], ["B", -0.89, 1.44, 2.4], ["B", 2.5, 0.0, -1.6], ["C", -2.7, 0.0, -1.25], ["B", 0.34, 2.86, -0.78], ["B", 0.34, -2.86, -0.78], ["C", -1.0, 2.83, -0.25], ["C", -1.0, -2.83, -0.25], ["B", -2.42, 0.91, 1.55]], "0": [["B", 0.76, -0.6, -1.5], ["B", 0.55, 0.37, 1.73], ["B", 0.2, 1.82, -0.5], ["B", -1.85, -0.52, 0.29], ["B", -1.36, 1.16, 0.98], ["B", 0.49, -1.6, 1.71], ["B", -0.98, -2.07, 0.89], ["C", -1.11, 2.34, 0.01], ["B", 1.62, 0.88, -1.98], ["B", 0.07, 0.35, -2.8], ["C", 1.56, 2.19, -1.06], ["B", -0.94, 0.87, 2.6], ["B", 2.48, -0.57, -1.43], ["B", 1.96, 1.35, 1.76], ["C", -2.72, -0.55, -1.03], ["B", -2.49, 0.32, 1.8]], "-1": [["B", 0.71, -0.68, -1.48], ["B", 0.18, 1.75, -0.47], ["B", 0.55, 0.19, 1.75], ["B", -1.43, 1.01, 0.96], ["B", -1.94, -0.69, 0.33], ["B", 0.45, -1.69, 1.73], ["C", -1.16, 2.24, 0.04], ["B", -1.05, -2.15, 0.87], ["B", 1.58, 0.79, -1.96], ["B", 0.02, 0.25, -2.79], ["C", 1.53, 2.11, -1.05], ["B", -0.96, 0.75, 2.58], ["B", 2.43, -0.67, -1.41], ["B", 1.91, 1.22, 1.79], ["C", -2.78, -0.67, -1.02], ["B", -2.56, 0.17, 1.79]], "-2": [["B", 0.54, -0.73, -1.52], ["B", 0.09, 1.72, -0.51], ["B", 0.5, 0.02, 1.74], ["B", -1.54, 0.77, 0.75], ["B", -2.29, -0.85, 0.28], ["B", 0.3, -1.82, 1.64], ["C", -1.3, 2.13, -0.06], ["B", 1.44, 0.72, -2.03], ["B", -1.25, -2.23, 0.77], ["C", 1.42, 2.05, -1.13], ["B", 1.81, 1.1, 1.76], ["B", -1.09, 0.64, 2.45], ["B", 2.28, -0.74, -1.48], ["B", -0.13, 0.18, -2.85], ["B", 2.29, 2.02, 0.22], ["B", -0.29, -0.82, 3.03]]}}}, "notes": {"on all the methods": ["Charges from +2 to −2 were calculated, in a supercell of 120 atoms whose images lie 10.1 Å apart. There, at one mean-value k-point, away from Γ, VASP relaxed 129 defect structures with PBEsol, and then, with r²SCAN, the best at each charge that the defect held. A relaxation stops, often at its first step in the second functional, once it is predicted to gain under 4 meV more in the first or 8 meV in the second (16 after its first step), and that gain is counted. One that runs out of steps may have up to 50 meV left. The size correction (after Kumagai and Oba) uses a static permittivity of 7.3 to 8.2 by axis. Of the structures in PBEsol, 44 began from random distortions on the reported site, at charges of +2, +1, 0, −1 and −2. Where PBEsol left other forms near the best there, the lowest few were relaxed in r²SCAN too. Last, nine in PBEsol began from the best structure of a nearby charge. That stage found no clearly lower state that is counted. Each of three sites of C had its own search through the charges. The numbers here are for the site C1, on which the defect costs least in r²SCAN, to within 0.05 eV, at a charge of 0.", "The levels on the other sites are only for information, and are from r²SCAN's energies in the first supercell, counted from HSE06's valence-band top. On C2 it costs 0.09 eV less in mid-gap, and has (+2/+1) at 1.83 eV; (+1/−1) at 2.92 eV; (−1/−2) at 3.20 eV. On C3 it costs 0.04 eV less in mid-gap, and has (+2/+1) at 1.66 eV; (+1/0) at 2.89 eV; (0/−1) at 3.62 eV.", "Only the nearest neighbours are listed, so longer bonds may be left out.", "An element's sites are numbered in the order in which the structure lists them.", "Every value leaves out spin–orbit coupling, which in r²SCAN hardly changes the host's gap.", "The host was relaxed with its symmetry kept. On a coarser k-mesh that both codes took, VASP's gap with the supercell's PAW files differs from our DFT code's in HSE06 by −0.003 eV (−0.1%), and in DD-RSH-CAM by −0.001 eV (+0.0%).", "DD-RSH-CAM's share of exact exchange comes from the electronic permittivity in r²SCAN, and wasn't made self-consistent. Fitted to the screening in the random-phase approximation on r²SCAN's bands, its inverse range is 1.51 Å⁻¹.", "The search can still miss a lower structure. In 91 settled defects of a random sample, twelve further random starting structures at each charge that they held lowered the least energy at some Fermi level by over 0.1 eV in 11, in r²SCAN's first supercell. The median of those falls was 0.4 eV (17% of the gap), and the largest 1.9 eV. Counting unstable charges too, 27 of 424 states fell by over 0.1 eV. This record's values include no such further random structures.", "To scale any error here, 0.1 eV is 2.6% of this crystal's gap in HSE06. The tests and other runs of ours that the methods' notes cite mostly used earlier builds of the programs."], "on r²SCAN": ["Aligned by the mean electrostatic potential, HSE06's valence-band top lies 0.43 eV below r²SCAN's, and its conduction-band bottom 0.13 eV above r²SCAN's, whose gap is 3.24 eV with the supercell's settings. Unless it is said below, a deep level stays put while those edges move, so its depth changes by that edge's shift.", "With r²SCAN, VASP also relaxed the states that are stable or nearly so in a larger supercell, of 315 atoms whose images lie 13.3 Å apart, and corrected them likewise. That changed their energies by −0.08 eV at +2, −0.05 eV at +1, −0.08 eV at 0, −0.05 eV at −1 and −0.01 eV at −2. The results include those changes, while the structures and the relaxation that follows a capture are the first cell's. Any other charge takes the change of the nearest one that was repeated. Counting from the valence-band top, the first cell alone gave (+2/0) at 1.87 eV; (0/−1) at 3.02 eV; (−1/−2) at 3.29 eV.", "The level (+2/0) takes more than one electron at once (negative U), and there the charge +1 lies 0.29 eV higher.", "At a charge of +2, it has 6 B at 1.83 to 2.00 Å, where C had 6 B at 1.66 to 1.76 Å. At a charge of 0, it has 5 B at 1.79 to 2.04 Å, where C had 6 B at 1.66 to 1.76 Å (of which 2 B are now 2.39 to 2.46 Å away), and lies 0.6 Å off the site. At a charge of −1, with one unpaired electron and 55% of the atoms' spin on one S and five B, it has 5 B at 1.77 to 2.09 Å, where C had 6 B at 1.66 to 1.76 Å (of which 2 B are now 2.46 to 2.54 Å away), and lies 0.7 Å off the site. At a charge of −2, it has 4 B at 1.77 to 1.88 Å, where C had 6 B at 1.66 to 1.76 Å (of which 3 B are now 2.46 to 2.67 Å away), and lies 0.9 Å off the site.", "At a charge of +1 the defect can capture a hole from the valence-band top, which frees 2.16 eV. The atoms then move, by 1.0 amu^½ Å in mass-weighted distance, and give 0.37 eV to phonons, so the emission peaks at 1.79 eV. Of that relaxation, 0.05 eV is the correction for the cell's size, mostly for the ions' polarisation beyond it. The motion and its forces are only those within the cell. By the forces that set off that motion, the phonons' mean energy is 75 meV, and so the Huang–Rhys factor is 5.0. That makes the band 0.39 eV wide at half its height in the cold, and 0.42 eV at 300 K. The two states' parabolas cross 2.1 eV up, which is the classical barrier to capture without light. Any error in HSE06's gap passes into these energies. This capture is at the level (+2/+1), 2.16 eV above the valence-band top and 1.63 eV below the conduction-band bottom. That isn't among the levels above, since the state at a charge of +1 misses being stable by 0.29 eV where it comes nearest. In that state, with one unpaired electron and 43% of the atoms' spin on one S and two B, it has 6 B at 1.80 to 2.13 Å, where C had 6 B at 1.66 to 1.76 Å. Stiff modes rule the phonons' mean energy, so the Huang–Rhys factor is a lower bound. In our tests of an earlier version of this method in GaN, emission peaks were 0.15 to 0.9 eV too low, or 4 to 26% of its gap.", "HSE06 often makes so wide a gap too narrow, by a few tenths of an eV or, in the widest, by over 2 eV, so levels may lie further from one edge or both than is given, and one just inside the true gap may be missed. The edges' error also passes into the formation energies of charged states, and of those with a shallow or localised carrier.", "The chemical potentials rest on energies at 0 K in r²SCAN, by our DFT code, of the elements, the host and any competing phases, each relaxed within its symmetry and searched for lower magnetic states in small cells. Those phases were picked from lists of known and predicted crystals by earlier calculations and learned potentials' estimates, so one may have been missed. Unmeasured cells that seem to be only the host with a little of the guest weren't counted.", "The potentials depend on a compound of which our lists have no measured structure. If it isn't really so stable, the defect would usually cost less."], "on HSE06": ["Our DFT code then relaxed the perfect cell and five of the defect's structures in HSE06, on the same lattice. The perfect cell's atoms hardly moved. The valence-band top and the gap of 3.81 eV are HSE06's by our DFT code for the crystal's own cell, whose atoms were relaxed likewise, but on a k-mesh and with its symmetry kept. That widened the gap by 0.01 eV.", "At each structure's end our DFT code searched for a lower electronic state, with the net spin free. The atoms were held in that search, so it can miss a state that is lower only once they have moved. For the states that count it found none more than 0.03 eV lower.", "With r²SCAN, VASP also relaxed the states that are stable or nearly so in a larger supercell, of 315 atoms whose images lie 13.3 Å apart, and corrected them likewise. That changed their energies by −0.08 eV at +2, −0.05 eV at +1, −0.08 eV at 0, −0.05 eV at −1 and −0.01 eV at −2. HSE06 wasn't run in that cell, and its energies at those charges are given the same changes. Any other charge takes the change of the nearest one that was repeated.", "As the Fermi level rises through the gap, the defect's charge goes from +2 to 0, then −1, then −2. (+2/0) lies 1.79 eV above the valence-band top and 2.02 eV below the conduction-band bottom. It takes more than one electron at once (negative U), and there the charge +1 lies 0.36 eV higher. (0/−1) lies 3.03 eV above the valence-band top and 0.78 eV below the conduction-band bottom. (−1/−2) lies 3.20 eV above the valence-band top and 0.61 eV below the conduction-band bottom.", "Counting from the valence-band top, the study from r²SCAN's energies, in HSE06's gap of 3.80 eV on r²SCAN's structure, has (+2/0) at 1.87 eV; (0/−1) at 3.05 eV; (−1/−2) at 3.33 eV.", "At a charge of +2, it has 6 B at 1.84 to 1.99 Å, where C had 6 B at 1.66 to 1.76 Å. At a charge of 0, it has 5 B at 1.79 to 2.05 Å, where C had 6 B at 1.66 to 1.76 Å (of which 2 B are now 2.40 to 2.46 Å away), and lies 0.6 Å off the site. At a charge of −1, with one unpaired electron, it has 5 B at 1.78 to 2.09 Å, where C had 6 B at 1.66 to 1.76 Å (of which 2 B are now 2.46 to 2.54 Å away), and lies 0.7 Å off the site. At a charge of −2, it has 4 B at 1.78 to 1.88 Å, where C had 6 B at 1.66 to 1.76 Å (of which 3 B are now 2.45 to 2.67 Å away), and lies 0.9 Å off the site.", "The defect's own relaxation in HSE06 gained 0.00 eV at +2, 0.01 eV at +1, 0.01 eV at 0, 0.01 eV at −1 and 0.01 eV at −2.", "The following capture's numbers are only for information, and aren't settled, since one of its two states isn't counted as stable. At a charge of +1 the defect can capture a hole from the valence-band top, which frees 2.15 eV. The atoms then move, by 1.0 amu^½ Å in mass-weighted distance, and give 0.41 eV to phonons, so the emission peaks at 1.74 eV. Of that relaxation, 0.05 eV is the correction for the cell's size, mostly for the ions' polarisation beyond it. The motion and its forces are only those within the cell. By the forces that set off that motion, the phonons' mean energy is 76 meV, and so the Huang–Rhys factor is 5.4. That makes the band 0.42 eV wide at half its height in the cold, and 0.44 eV at 300 K. The two states' parabolas cross 1.9 eV up, which is the classical barrier to capture without light. Any error in HSE06's gap passes into these energies. This capture is at the level (+2/+1), 2.15 eV above the valence-band top and 1.66 eV below the conduction-band bottom. That isn't among the levels above, since the state at a charge of +1 misses being stable by 0.36 eV where it comes nearest. In that state, with one unpaired electron and 38% of the atoms' spin on one S and two B, it has 6 B at 1.79 to 2.13 Å, where C had 6 B at 1.66 to 1.76 Å.", "The charge −1 is stable by only 0.09 eV, which is within this method's error, so it may not be stable at all. HSE06 often makes so wide a gap too narrow, by a few tenths of an eV or, in the widest, by over 2 eV, so levels may lie further from one edge or both than is given, and one just inside the true gap may be missed."], "on DD-RSH-CAM": ["Our DFT code then relaxed the perfect cell and five of the defect's structures in DD-RSH-CAM, on the same lattice. The perfect cell's atoms hardly moved. The valence-band top and the gap of 4.02 eV are DD-RSH-CAM's by our DFT code for the crystal's own cell, whose atoms were relaxed likewise, but on a k-mesh and with its symmetry kept. That narrowed the gap by 0.01 eV. DD-RSH-CAM's share of exact exchange falls from 100% at short range to 15% at long range, which is the inverse of the crystal's electronic permittivity, and is half way between at 0.3 Å.", "At each structure's end our DFT code searched for a lower electronic state, with the net spin free. The atoms were held in that search, so it can miss a state that is lower only once they have moved. For the states that count it found none more than 0.03 eV lower.", "With r²SCAN, VASP also relaxed the states that are stable or nearly so in a larger supercell, of 315 atoms whose images lie 13.3 Å apart, and corrected them likewise. That changed their energies by −0.08 eV at +2, −0.05 eV at +1, −0.08 eV at 0, −0.05 eV at −1 and −0.01 eV at −2. DD-RSH-CAM wasn't run in that cell, and its energies at those charges are given the same changes. Any other charge takes the change of the nearest one that was repeated.", "As the Fermi level rises through the gap, the defect's charge goes from +2 to 0, then −1, then −2. (+2/0) lies 1.89 eV above the valence-band top and 2.12 eV below the conduction-band bottom. It takes more than one electron at once (negative U), and there the charge +1 lies 0.37 eV higher. (0/−1) lies 3.12 eV above the valence-band top and 0.89 eV below the conduction-band bottom. (−1/−2) lies 3.32 eV above the valence-band top and 0.70 eV below the conduction-band bottom.", "Counting from the valence-band top, the study from r²SCAN's energies, in HSE06's gap of 3.8 eV, has (+2/0) at 1.87 eV; (0/−1) at 3.05 eV; (−1/−2) at 3.33 eV. That puts (+2/0) 1.92 eV, (0/−1) 0.75 eV and (−1/−2) 0.46 eV below HSE06's conduction-band bottom.", "At a charge of +2, it has 6 B at 1.84 to 1.99 Å, where C had 6 B at 1.66 to 1.76 Å. At a charge of 0, it has 5 B at 1.79 to 2.05 Å, where C had 6 B at 1.66 to 1.76 Å (of which 2 B are now 2.40 to 2.46 Å away), and lies 0.6 Å off the site. At a charge of −1, with one unpaired electron, it has 5 B at 1.78 to 2.09 Å, where C had 6 B at 1.66 to 1.76 Å (of which 2 B are now 2.45 to 2.54 Å away), and lies 0.7 Å off the site. At a charge of −2, it has 4 B at 1.78 to 1.88 Å, where C had 6 B at 1.66 to 1.76 Å (of which 3 B are now 2.45 to 2.66 Å away), and lies 0.9 Å off the site.", "The defect's own relaxation in DD-RSH-CAM gained 0.00 eV at +2, 0.01 eV at +1, 0.01 eV at 0, 0.01 eV at −1 and 0.01 eV at −2.", "The following capture's numbers are only for information, and aren't settled, since one of its two states isn't counted as stable. At a charge of +1 the defect can capture a hole from the valence-band top, which frees 2.26 eV. The atoms then move, by 1.0 amu^½ Å in mass-weighted distance, and give 0.40 eV to phonons, so the emission peaks at 1.87 eV. Of that relaxation, 0.05 eV is the correction for the cell's size, mostly for the ions' polarisation beyond it. The motion and its forces are only those within the cell. By the forces that set off that motion, the phonons' mean energy is 77 meV, and so the Huang–Rhys factor is 5.2. That makes the band 0.41 eV wide at half its height in the cold, and 0.43 eV at 300 K. The two states' parabolas cross 2.2 eV up, which is the classical barrier to capture without light. Any error in DD-RSH-CAM's gap passes into these energies. This capture is at the level (+2/+1), 2.26 eV above the valence-band top and 1.75 eV below the conduction-band bottom. That isn't among the levels above, since the state at a charge of +1 misses being stable by 0.37 eV where it comes nearest. In that state, with one unpaired electron and 37% of the atoms' spin on one S and two B, it has 6 B at 1.79 to 2.13 Å, where C had 6 B at 1.66 to 1.76 Å.", "The charge −1 is stable by only 0.10 eV, which is within this method's error, so it may not be stable at all."]}, "run_times": ["HSE06 single point, with a search for lower states, in our DFT code, 2 runs (120 atoms): 61 to 161 s each on 8 vCPUs (AMD EPYC).", "HSE06 relaxation, with a search for lower states, in our DFT code, 6 runs (120 atoms): 82 to 455 s each on 8 vCPUs (AMD EPYC).", "HSE06 band edges of the host in our DFT code (15 atoms): 17 s on 16 vCPUs (AMD EPYC).", "HSE06 relaxation of the host's own cell in our DFT code (15 atoms): 28 s on 8 vCPUs (AMD EPYC).", "HSE06 band edges of the host in our DFT code (15 atoms): 174 s on 8 vCPUs (Intel Xeon).", "DD-RSH-CAM single point, with a search for lower states, in our DFT code, 2 runs (120 atoms): 71 to 174 s each on 8 vCPUs (AMD EPYC).", "DD-RSH-CAM relaxation, with a search for lower states, in our DFT code, 6 runs (120 atoms): 95 to 513 s each on 8 vCPUs (AMD EPYC).", "DD-RSH-CAM band edges of the host in our DFT code (15 atoms): 22 s on 16 vCPUs (AMD EPYC).", "DD-RSH-CAM relaxation of the host's own cell in our DFT code (15 atoms): 44 s on 8 vCPUs (AMD EPYC).", "DD-RSH-CAM band edges of the host in our DFT code (15 atoms): 63 s on 8 vCPUs (AMD EPYC).", "HSE06 single point of a reference in our DFT code, 2 runs (4 to 32 atoms): 16 to 67 s each on 8 vCPUs (AMD EPYC).", "r²SCAN single point, with a search for lower states, in our DFT code, 5 runs (120 atoms): 32 to 50 s each on 8 vCPUs (AMD EPYC).", "r²SCAN single point of a reference in our DFT code, 2 runs (4 to 32 atoms): 4 to 6 s each on 8 vCPUs (AMD EPYC).", "G₀W₀ of the host in our DFT code (15 atoms): 17 s on 16 vCPUs (AMD EPYC).", "G₀W₀ of a doped supercell in our DFT code, 3 runs (120 atoms): 38 to 40 s each on 16 vCPUs (AMD EPYC)."]}